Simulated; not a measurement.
{"formula": "YSc2Ag", "space_group": "P4mm", "property": "relaxed structure and formation energy", "method": {"name": "r²SCAN", "program": "dft", "known_error": "On alloys and other crystals with few anions or none in our tests, it missed measured formation enthalpies by 0.05 eV per atom and volumes by 1.5% on average. Its competing phases and elements may have used any of our builds. Put on one zero, their energies agreed within 0.13 meV per atom in nine of ten, but about one magnetic run in fifty ended in another state."}, "notes": ["A learned potential took the relaxation's first steps, and DFT finished it. No distortion of lower symmetry was looked for, except any that an order of spins or orbitals brings, so the crystal may be unstable against one.", "The hull is built from a list of measured and predicted phases of these elements, in the same method. Most of those were relaxed by a learned potential and then loosely by DFT, which in a few left the potential's cell as it was.", "In our tests the cohesive energies of 22 transition metals missed by 0.4 eV per atom on average, and a compound carries its elements' errors in proportion.", "The states at the Fermi level are averaged over about 0.1 eV.", "A label such as Sc1 counts that element's sites, in the structure's order.", "The formation energy is relative to hcp Y (ferromagnetic in r²SCAN, unlike the real metal; the moments lower that metal by about 40 meV per Y atom), hcp Sc (ferromagnetic in r²SCAN, unlike the real metal; the moments lower that metal by about 40 meV per Sc atom) and fcc Ag.", "Our list of phases has no other structure of this formula, so none was compared.", "r²SCAN can give a metal moments that are too large, or that the real one lacks, and can choose the wrong order."], "values": {"formation_energy_eV_per_atom": -0.099, "energy_above_hull_meV_per_atom": 63, "cohesive_energy_eV_per_atom": 3.86, "band_gap_eV": 0.0, "states_at_fermi_level_per_eV_per_atom": 0.86, "unenhanced_sommerfeld_coefficient_mJ_per_K2_per_mol_of_atoms": 2.03, "density_g_per_cm3": 4.83, "volume_Å3_per_atom": 24.66, "magnetic_order": "ferromagnetic", "kind_of_order_is_decided_in_this_method": true, "net_moment_μB_per_formula_unit": 2.45, "dimensions_of_bonding": 3, "is_polar": true, "nearest_neighbours_Å": {"Sc–Ag": 2.91, "Y–Ag": 3.17, "Sc–Sc": 3.27}, "neighbours": {"Y": "4 Ag at 3.17 Å, 4 Y at 3.47 Å and 5 Sc (4 at 3.47 and 1 at 3.59 Å)", "Sc1": "4 Ag at 2.91 Å, 8 Sc (4 at 3.27 and 4 at 3.47 Å) and 1 Y at 3.59 Å", "Sc2": "8 Sc (4 at 3.27 and 4 at 3.47 Å) and 4 Y at 3.47 Å", "Ag": "4 Sc at 2.91 Å, 4 Y at 3.17 Å and 4 Ag at 3.47 Å"}, "lowest_mixture_of_other_formulas": [{"formula": "YAg", "space_group": "Pm-3m", "share_of_atoms": 0.5, "formation_energy_eV_per_atom": -0.323, "structure_is_from": "the Materials Project"}, {"formula": "Sc", "share_of_atoms": 0.5}], "energy_above_that_mixture_meV_per_atom": 63}, "structure": {"cell": {"a": 3.467, "c": 8.205}, "sites": [["Y", "1a", 0, 0, 0], ["Sc", "1a", 0, 0, 0.4374], ["Sc", "1b", 0.5, 0.5, 0.7004], ["Ag", "1b", 0.5, 0.5, 0.2453]], "relaxed_in": "r²SCAN", "before_relaxation": {"source": "a calculated one from the Alexandria database", "space_group": "P4mm", "cell": {"a": 3.429, "c": 8.329}, "sites": [["Y", "1a", 0, 0, 0], ["Sc", "1a", 0, 0, 0.4534], ["Sc", "1b", 0.5, 0.5, 0.7094], ["Ag", "1b", 0.5, 0.5, 0.2524]]}}, "run_times": {"relaxation_and_ground_state": ["The learned potential PET-MAD, first guess at the structure, which DFT may not use (4 atoms): 12 s on 4 vCPUs (Intel Xeon).", "r²SCAN single point, 13 runs: from 11 s (8 atoms, 50 k-points, spin-polarised) to 94 s (8 atoms, 256 k-points, spin-polarised, light settings) on 4 vCPUs (Intel Xeon), summing to 8.7 min.", "r²SCAN single point, 5 runs (8 atoms, spin-polarised): from 37 s (216 k-points, light settings) to 70 s (256 k-points, light settings) on 16 vCPUs (Intel Xeon), summing to 4.0 min.", "r²SCAN relaxation (4 atoms, 384 k-points, spin-polarised, 5 steps): 88 s on 4 vCPUs (Intel Xeon).", "r²SCAN relaxation, 5 runs (spin-polarised): from 20 s (8 atoms, 256 k-points, 5 steps) to 56 s (4 atoms, 2,250 k-points, 5 steps) on 16 vCPUs, summing to 3.3 min.", "r²SCAN single point, 4 runs (8 atoms, spin-polarised, light settings): from 67 s (216 k-points) to 2.6 min (243 k-points) on 4 vCPUs (Intel Xeon), summing to 7.4 min.", "r²SCAN single point with band energies (4 atoms, 2,312 k-points, bands at 207 k-points, spin-polarised): 37 s on 16 vCPUs (Intel Xeon).", "Together these used 3.3 vCPU-hours."]}}